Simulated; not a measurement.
{"formula": "Mg3PdAl3Sn2", "space_group": "P-62m", "property": "optical response and colour of a metal", "method": {"name": "r²SCAN", "program": "dft", "known_error": "In our tests on 21 metals, its reflectance near 633 nm missed the measured one by 4 percentage points in the median, but by 19 to 28 in copper, TiN and AuAl₂, and in an earlier test by 38 in VN."}, "notes": ["The spectrum is that of independent particles, without local fields or spin–orbit coupling. The free electrons' damping isn't calculated, but taken as 0.1 eV. The transitions between bands are smeared by 0.1 eV, and their lifetimes, which would smooth peaks and dips, are left out.", "A reflectance is a flat surface's at normal incidence, and the colour is that of its mirror reflection in daylight. They and ε are means over polarisations. The film is free-standing and has that mean ε, and the sunlight is AM1.5G. The sphere is far smaller than the wavelength, and a value for a range is a mean over photon energy. The dip is the lowest clear local minimum from 390 to 750 nm, and its place is only rough.", "The lowest plasmon is taken as the first energy at which ε₁ rises through zero with an ε₂ under 2, or under 5 if that zero is sharp. The strongest peak of energy loss can lie far higher. Over 8 eV ε₁ often grazes zero, so the plasmon can be many eV wide, and another zero could have counted. Its energy hasn't been tested against measurement.", "The remaining notes are on the crystal's structure and ground state.", "r²SCAN puts grey tin, the reference for Sn, about 0.1 eV per atom too far below white tin, the metal (against the real difference in Mehl et al., arXiv:2010.07168). So a metal's formation energy can be about 0.1 eV too high for each Sn atom, as our fit to measured intermetallics also finds, with a wide scatter. That changes its energy above the hull only where elemental Sn is a competing phase."], "values": {"unscreened_plasma_energy_of_free_electrons_eV": 4.64, "least_unscreened_plasma_energy_over_polarisations_eV": 3.81, "polarisation_of_plasmon_and_onset": "along c", "lowest_plasmon_eV": 14.46, "interband_onset_eV": null, "reflectance_percent": {"450 nm": 65, "550 nm": 61, "633 nm": 69, "650 nm": 70}, "permittivity_at_633_nm": {"ε1": -2.6, "ε2": 38}, "dip_in_reflectance": {"wavelength_nm": 540, "reflectance_percent": 61}, "interband_ε2": {"0.5 eV": 16, "0.75 eV": 13, "1 eV": 15, "1.25 eV": 35, "1.5 eV": 33, "2 eV": 35, "3 eV": 21, "5 eV": 5.1}, "plasmonic_quality_−ε1/ε2_at_633_nm": 0.07, "colour_CIELAB": {"L*": 83, "a*": 4, "b*": -1, "C*": 5}, "sunlight_absorbed_by_an_opaque_piece_percent": 36, "daylight_through_a_10_nm_film_percent": 11, "width_of_hyperbolic_range_eV": 0.0, "absorption_of_a_small_sphere_in_water_um2_per_um3": {"400 to 700 nm": 9.7, "700 to 1350 nm": 2.3}, "mean_interband_ε2_from_800_to_2500_nm": 23}, "structure": {"cell": {"a": 7.115, "c": 4.096}, "sites": [["Mg", "3f", 0.376, 0, 0], ["Pd", "1a", 0, 0, 0], ["Al", "3g", 0.772, 0, 0.5], ["Sn", "2d", "1/3", "2/3", 0.5]], "relaxed_in": "r²SCAN", "starting_structure": "a guess, made by putting other elements into a known structure and scaling its cell"}, "ground_state": {"method": "r²SCAN", "program": "dft", "energy_above_hull_meV_per_atom": 65, "magnetic_order": "none"}, "notes_on_the_results": {"notes": ["The free electrons' plasma energy is 4.64 eV (3.8 across c and 6.0 along c). The plasmon is given for light polarised along c, where the crystal conducts best. That polarisation's ε₁ first rises through zero at 0.91 eV, but with an ε₂ of 15 that is too damped to count as a plasmon. The lowest zero that is sharp, or has little loss, is the plasmon at 14.46 eV.", "Up to 8 eV, the mean ε₂ of the transitions between bands has a local peak of 48 at 1.8 eV. For light polarised along c, the ε₂ of the transitions between bands is already over 1 at 0.3 eV, the lowest energy that is looked at, so no onset is given. A clear window, in which it stays under 1 just above the plasmon, is looked for only where the plasmon lies under 5 eV.", "At 633 nm, by axis, ε is 2.8 + 51i across c and −14 + 12i along c. Depending on the polarisation, it reflects 67% across c and 73% along c, a contrast of 6 points.", "The absorption of a small sphere of it in water has no strong, clear peak between 0.5 and 5 eV, but rises to 71 μm² per μm³ by 5 eV. The sphere's plasmon needs ε₁ near −3.5 and a small ε₂.", "From 1.20 eV to 2.20 eV, ε₁ is negative for one polarisation and positive for another, and that is the widest of several such stretches. But to count as hyperbolic it has to be larger in size than ε₂ in both, and no such range is 0.05 eV wide. Within that stretch it comes nearest at 1.66 eV, where ε is 39 + 47i across c and −22 + 27i along c."]}, "run_times": {"this_property": ["r²SCAN single point with independent-particle optics (9 atoms, 396 k-points, 102 bands, k·p interpolation between the k-points): 76 s on 4 vCPUs (AMD EPYC)."]}}